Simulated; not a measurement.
{"formula": "Bi2Sn2Se5", "space_group": "P-3m1", "property": "orbital make-up of the electronic states", "method": {"name": "r²SCAN+rVV10, with Löwdin's projections of the states", "program": "our DFT code", "known_error": "In our tests on 61 crystals, our DFT code and VASP agreed within 0.05 eV on a centre and 1 point on a share nine times in ten, but another choice of orbitals often changes a share by 10 to 60% of itself, and typically moves a centre by 0.1 eV, or by 0.3 for an early metal's d and 0.7 for a metal's p."}, "notes": ["Our DFT code projects the states on free atoms' orbitals, made orthogonal by Löwdin's method, and our own script averages over energy, so counts and shares are approximate.", "A shell's centre is the mean energy of the middle 80% of its filled states, over all its element's atoms, and its marks are the means around their 10% and 90% points. Its count includes its share of the bonds, so a formally empty shell has one too.", "Energies are from the valence-band top, and states are counted down to −17 eV. A shell may have gaps between its marks, so its centre is a mean and needn't be a level. Weight in a distant band can pull a mark far out, and the centre too.", "The shares of the highest filled and the lowest empty state are means over any states that are degenerate with them. Those within 0.3 eV can differ, since a flatter band nearby can outweigh that state.", "The rest of the states lies in shells that aren't named, such as most elements' outer s, or in no orbital, as between the atoms.", "These states are calculated without spin–orbit coupling, which would split Bi 6p, Se 4p and Sn 5p, and could mix or swap the make-up of the band edges.", "The remaining notes are on the crystal's structure and ground state.", "Without spin–orbit coupling, the gap in r²SCAN+rVV10 of a compound of Pb, Bi or Po can be far wider than the real one, as it is in PbTe and Bi₂Te₃.", "With spin–orbit coupling a gap in r²SCAN+rVV10 is usually too narrow, so it needn't be nearer the real one than the gap without."], "structure": {"cell": {"a": 4.182, "c": 16.697}, "sites": [["Bi", "2c", 0, 0, 0.3261], ["Sn", "2d", "1/3", "2/3", 0.1061], ["Se", "1a", 0, 0, 0], ["Se", "2d", "1/3", "2/3", 0.4173], ["Se", "2d", "1/3", "2/3", 0.7904]], "relaxed_in": "r²SCAN+rVV10", "starting_structure": "a calculated one, made by putting other elements into a structure from the Materials Project or the Crystallography Open Database and relaxing it with the learned potential PET-OMat"}, "values": {"filled_shells": {"Bi 6s": {"electrons_per_atom": 2.0, "centre_eV": -10.79, "lower_mark_eV": -14.0, "upper_mark_eV": -4.5}, "Bi 6p": {"electrons_per_atom": 2.4, "centre_eV": null, "lower_mark_eV": null, "upper_mark_eV": -2.0}, "Sn 5s": {"electrons_per_atom": 1.9, "centre_eV": -5.84, "lower_mark_eV": -8.8, "upper_mark_eV": -0.6}, "Sn 5p": {"electrons_per_atom": 1.7, "centre_eV": null, "lower_mark_eV": null, "upper_mark_eV": -1.6}, "Se 4p": {"electrons_per_atom": 4.5, "centre_eV": -2.89, "lower_mark_eV": -5.8, "upper_mark_eV": -1.0}}, "shares_within_0.3_eV_of_the_valence_band_top_percent": {"Se 4p": 60, "Sn 5s": 22, "Bi 6p": 6, "Sn 5p": 5, "Bi 6s": 3, "the rest": 4}, "shares_within_0.3_eV_of_the_conduction_band_bottom_percent": {"Bi 6p": 35, "Sn 5p": 34, "Se 4p": 10, "the rest": 20}, "shares_of_the_highest_filled_state_percent": {"Se 4p": 66, "Sn 5s": 21, "Bi 6s": 5, "Bi 6p": 2, "Sn 5p": 2, "the rest": 4}, "shares_of_the_lowest_empty_state_percent": {"Sn 5p": 39, "Bi 6p": 34, "Se 4p": 3, "the rest": 24}}, "ground_state": {"method": "r²SCAN+rVV10", "program": "our DFT code", "energy_above_hull_meV_per_atom": 18, "magnetic_order": "none"}, "notes_on_the_results": {"notes": ["Part of Bi 6p lies far down, among the s bands, which pull its lower mark down to −11.0 eV, and can pull its centre too, which comes out at −4.19 eV, so neither is given as a value.", "Part of Sn 5p lies far down, among the s bands, which pull its lower mark down to −12.9 eV, and can pull its centre too, which comes out at −4.38 eV, so neither is given as a value."]}, "run_times": {"this_property": ["Our DFT code, r²SCAN+rVV10 single point with density of states (9 atoms, 192 k-points, 900-point k-mesh for the density of states): 18 s on 16 vCPUs (AMD EPYC)."]}}